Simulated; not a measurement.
{"formula": "IrSbSe", "space_group": "Pca2_1", "property": "Seebeck coefficient against doping and temperature", "of": {"carriers": "electrons"}, "method": {"name": "Boltzmann equation at a constant relaxation time, on r²SCAN's bands with spin–orbit coupling", "program": "The DFT code and BoltzTraP2 26.3.1", "known_error": "In our only tests with gaps over 1 eV in r²SCAN, on three oxides and TiCoSb, whose gaps reach 2.2 eV, it fell short of all 14 measured coefficients, typically by a third."}, "notes": ["BoltzTraP2 interpolated the bands from 458 k-points that symmetry leaves distinct, and misses further points near the edges by about 2 meV.", "Each mass is that of one parabolic band with as many electrons and the same conductivity or Seebeck coefficient. Those are of the electrons alone, and count the undoped crystal's own among them.", "The values without an axis are for grains of all orientations side by side.", "While one sign of carrier conducts, the coefficient depends on how the relaxation time changes with energy, and not on its length. The second set of values has scattering in proportion to the density of states, which in doped crystals missed measurements by more, nearly always falling short, and sometimes had the wrong sign.", "Doping only moves the Fermi level in the static crystal's bands, which is crude at 10²¹ per cm³. Phonon drag and polarons are left out, and whether the crystal can be so doped or so heated isn't calculated."], "caution": "Some of these results are doubtful; see the notes after them.", "structure": {"cell": {"a": 6.232, "b": 6.229, "c": 6.227}, "sites": [["Ir", "4a", 0.0024, 0.2448, 0], ["Sb", "4a", 0.1227, 0.6282, 0.1224], ["Se", "4a", 0.1212, 0.1269, 0.3791]], "relaxed_in": "r²SCAN", "starting_structure": "a calculated one from the Alexandria database"}, "values": {"net_doping_per_cm3": [1e+18, 1e+19, 1e+20, 1e+21], "seebeck_coefficient_microvolt_per_K": {"300 K": [-439, -246, -89, -49], "600 K": [-538, -342, -167, -94], "900 K": [-575, -422, -241, -134]}, "seebeck_coefficient_with_scattering_by_density_of_states_microvolt_per_K": {"300 K": [-389, -198, -52, 0], "600 K": [-474, -278, -100, -2], "900 K": [-520, -331, -144, -19]}, "seebeck_coefficient_by_axis_microvolt_per_K": {"a": {"300 K": [-441, -248, -91, -46], "600 K": [-540, -344, -167, -89], "900 K": [-578, -420, -238, -127]}, "b": {"300 K": [-437, -244, -87, -49], "600 K": [-536, -340, -165, -93], "900 K": [-570, -420, -239, -133]}, "c": {"300 K": [-439, -245, -88, -53], "600 K": [-538, -343, -168, -101], "900 K": [-578, -426, -246, -141]}}, "conductivity_over_relaxation_time_1e18_per_ohm_m_s": {"300 K": [0.041, 0.4, 3.7, 28], "600 K": [0.037, 0.37, 3.5, 27], "900 K": [0.036, 0.33, 3.2, 26]}, "conductivity_over_relaxation_time_by_axis_1e18_per_ohm_m_s": {"a": {"300 K": [0.043, 0.43, 4.0, 30], "600 K": [0.04, 0.4, 3.8, 29], "900 K": [0.038, 0.36, 3.4, 27]}, "b": {"300 K": [0.04, 0.4, 3.6, 27], "600 K": [0.036, 0.36, 3.3, 26], "900 K": [0.035, 0.32, 3.1, 25]}, "c": {"300 K": [0.039, 0.39, 3.6, 29], "600 K": [0.036, 0.36, 3.3, 28], "900 K": [0.035, 0.32, 3.1, 27]}}, "undoped_seebeck_coefficient_microvolt_per_K": {"600 K": -106, "900 K": -155}, "undoped_seebeck_coefficient_with_scattering_by_density_of_states_microvolt_per_K": {"600 K": -827, "900 K": -571}, "undoped_seebeck_coefficient_by_axis_microvolt_per_K": {"a": {"600 K": -182, "900 K": -199}, "b": {"600 K": -58, "900 K": -123}, "c": {"600 K": -77, "900 K": -142}}, "undoped_conductivity_over_relaxation_time_1e18_per_ohm_m_s": {"600 K": 0.00017, "900 K": 0.011}, "undoped_conductivity_over_relaxation_time_by_axis_1e18_per_ohm_m_s": {"a": {"600 K": 0.00017, "900 K": 0.012}, "b": {"600 K": 0.00017, "900 K": 0.011}, "c": {"600 K": 0.00017, "900 K": 0.011}}, "undoped_carriers_of_each_sign_per_cm3": {"600 K": 2700000000000000.0, "900 K": 2.2e+17}, "fermi_level_above_the_conduction_band_bottom_eV": {"300 K": [-0.07, 0.0, 0.11, 0.37], "600 K": [-0.19, -0.07, 0.08, 0.35], "900 K": [-0.35, -0.17, 0.03, 0.32]}, "conductivity_mass_in_electron_masses": {"300 K": [0.69, 0.7, 0.75, 1.0], "600 K": [0.76, 0.76, 0.81, 1.0], "900 K": [0.84, 0.84, 0.88, 1.1]}, "seebeck_mass_in_electron_masses": {"300 K": [0.66, 0.66, 0.67, 1.7], "600 K": [0.71, 0.71, 0.77, 1.7], "900 K": [0.88, 0.89, 0.98, 1.7]}, "highest_power_factor_over_relaxation_time_1e10_W_per_m_K2_s": {"300 K": 6.9, "600 K": 24, "900 K": 47}, "doping_at_that_power_factor_per_cm3": {"300 K": 1e+21, "600 K": 1e+21, "900 K": 1e+21}, "seebeck_coefficient_at_that_power_factor_microvolt_per_K": {"300 K": -49, "600 K": -94, "900 K": -134}, "with_a_coefficient_of_at_least_100_microvolt_per_K": {"highest_power_factor_over_relaxation_time_1e10_W_per_m_K2_s": {"300 K": 3.2, "600 K": 20}, "doping_at_that_power_factor_per_cm3": {"300 K": 4e+19, "600 K": 7e+20}, "seebeck_coefficient_at_that_power_factor_microvolt_per_K": {"300 K": -135, "600 K": -100}}, "gap_of_these_bands_eV": 1.11}, "ground_state": {"method": "r²SCAN", "program": "dft", "energy_above_hull_meV_per_atom": 0, "magnetic_order": "none"}, "notes_on_the_results": {"notes": ["The undoped crystal's own electrons and holes change the coefficient by 10 μV/K or more up to 10¹⁸ per cm³ at 900 K, and the second set's often at heavier doping and lower temperature too. Those values hang on the gap, and on giving electrons and holes the same relaxation time. r²SCAN usually makes a gap too narrow. HSE06 gives these bands a gap of 1.55 eV.", "The bands have a gap of 1.11 eV, against a gap of 1.12 eV without spin–orbit coupling.", "Within 0.3 eV of their bottom, the conduction bands have minima at Γ (one valley) and at a point near k = (0.43, 0.5, 0.43) (4 valleys, in one spin–orbit branch, 0.27 eV higher). Here k is in the reciprocal axes of the conventional cell. Valleys with a barrier of under 15 meV between them count as one. Where the coupling parts the spins, a valley that is named for a point may lie beside it.", "The undoped values hang on the gap, and the coefficient above all on the assumption that electrons and holes have the same relaxation time. At 600 K they hold only for a perfect crystal, since a real one's defects can outnumber so few carriers. At 600 K the coefficient can be tens of μV/K off, since the sums count no state over 18 kT from the Fermi level. At 300 K the gap is too wide for the sums to give them.", "The highest power factor is sought among the dopings of 10¹⁷ to 10²¹ per cm³ that give the coefficient the carriers' own sign, and leave the Fermi level within 0.5 eV of the gap. At 300, 600 and 900 K it is still rising at one of those limits. At 300 and 600 K its coefficient is under 100 μV/K in size, so the carriers' own conduction of heat would leave a poor thermoelectric.", "The remaining notes are on the crystal's structure and ground state.", "Without spin–orbit coupling, a narrow gap in r²SCAN of a compound of Sb, Te, Hg or Tl can be too wide as well as too narrow."]}, "run_times": {"this_property": ["r²SCAN+SOC single point with band energies, 5 runs (12 atoms, 36 k-points): from 36 s (bands at 36 k-points) to 93 s (bands at 128 k-points) on 16 vCPUs (Intel Xeon), summing to 5.8 min.", "BoltzTraP2, band interpolation and Boltzmann transport (12 atoms, 24 bands, 458 irreducible k-points): 4 s on 4 vCPUs (AMD EPYC).", "BoltzTraP2, band interpolation and search for valleys (12 atoms, 24 bands, 458 irreducible k-points): 2 s on 4 vCPUs (AMD EPYC).", "Together these used 93 vCPU-minutes."]}}